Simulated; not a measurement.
{"series": "decomposition of an adsorbed fragment, as the reaction changes (crystal: Ge; face: (001)-2×1; cover of the other sites: none; site: the two atoms of one dimer; other atom's group: H; strain: strained by −1.5% in its plane)", "what_changes": "the reaction", "about": "These values are gathered from the members' own records, and the series may have further members that aren't given here. A pair of members is compared in the methods that have both. The methods disagree on it if two put it in opposite orders, each by more than any stated margin, and it's otherwise too close to tell if one is within that margin. Signs are counted likewise. A percentage is null where the mean size is within the margin. Agreement between methods doesn't show that they're right.", "quantities": [{"quantity": "the reaction energy, in eV", "methods_and_checks": ["Plane-wave PAW DFT on slabs in the DFT code, with no zero-point terms. A learned potential proposed the structures, r²SCAN+rVV10 converged them, and any other method is a single point on those. This sort of step missed our check against measurements. Against a barrier that we estimated from the measured lifetime of SiH₃ on Si(001) and an assumed prefactor, with zero-point terms added and the lowest of our mechanisms, r²SCAN+rVV10 was 0.34 eV too low (36% of its size). On the same structures the error was 0.34 eV (37%) in HSE06-D3(BJ), 0.53 eV (56%) in rev-vdW-DF2, 0.40 eV (43%) in RPBE. RPBE has no dispersion term, so can put a state that dispersion binds, as it does a large adsorbed molecule, far too high. The methods' agreement is therefore also counted without it."], "members": [{"member": "BH₂* → BH* + H*, at the two atoms of one dimer (Ge–BH₂ and Ge–H)", "note": "Its own record lists a doubt.", "r²SCAN+rVV10": -0.05, "HSE06-D3(BJ)": 0.08, "rev-vdW-DF2": 0.17, "RPBE": 0.15}, {"member": "GeH₃* → GeH₂* + H*, at the two atoms of one dimer (Ge–GeH₃ and Ge–H)", "note": "Its own record lists a doubt.", "r²SCAN+rVV10": -0.46, "HSE06-D3(BJ)": -0.39, "rev-vdW-DF2": -0.28, "RPBE": -0.19}, {"member": "PH₂* → PH* + H*, at the two atoms of one dimer (Ge–PH₂ and Ge–H)", "note": "Its own record lists a doubt.", "r²SCAN+rVV10": -0.03, "HSE06-D3(BJ)": 0.07, "rev-vdW-DF2": 0.09, "RPBE": 0.15}, {"member": "SiH₃* → SiH₂* + H*, at the two atoms of one dimer (Ge–SiH₃ and Ge–H)", "note": "Its own record lists a doubt.", "r²SCAN+rVV10": -0.28, "HSE06-D3(BJ)": -0.23, "rev-vdW-DF2": -0.08, "RPBE": 0.01}], "agreement": {"margin": 0.03, "all methods but RPBE": {"on_each_member's_sign": {"agree": 2, "disagree": 1, "too_close_to_tell": 1}, "on_each_pair's_order": {"agree": 5, "disagree": 0, "too_close_to_tell": 1}}, "all methods": {"on_each_member's_sign": {"agree": 1, "disagree": 1, "too_close_to_tell": 2}, "on_each_pair's_order": {"agree": 5, "disagree": 0, "too_close_to_tell": 1}}, "HSE06-D3(BJ) against r²SCAN+rVV10": {"on_each_member's_sign": {"agree": 2, "disagree": 1, "too_close_to_tell": 1}, "on_each_pair's_order": {"agree": 5, "disagree": 0, "too_close_to_tell": 1}, "mean_difference": 0.0875, "mean_absolute_difference_as_percent_of_the_mean_size": 42.7, "mean_absolute_difference_in_changes_between_members_as_percent_of_their_mean_size": 17.8}, "rev-vdW-DF2 against r²SCAN+rVV10": {"on_each_member's_sign": {"agree": 2, "disagree": 1, "too_close_to_tell": 1}, "on_each_pair's_order": {"agree": 5, "disagree": 0, "too_close_to_tell": 1}, "mean_difference": 0.18, "mean_absolute_difference_as_percent_of_the_mean_size": 87.8, "mean_absolute_difference_in_changes_between_members_as_percent_of_their_mean_size": 21.1}, "RPBE against r²SCAN+rVV10": {"on_each_member's_sign": {"agree": 1, "disagree": 1, "too_close_to_tell": 2}, "on_each_pair's_order": {"agree": 5, "disagree": 0, "too_close_to_tell": 1}, "mean_difference": 0.235, "mean_absolute_difference_as_percent_of_the_mean_size": 114.6, "mean_absolute_difference_in_changes_between_members_as_percent_of_their_mean_size": 26.3}}}]}